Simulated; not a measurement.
{"what": "The passage of one K atom through monolayer h-BN with a 21.8° tilt boundary of pentagons and heptagons, with N–N bonds.", "series": ["Metals through monolayer h-BN with a 21.8° tilt boundary of pentagons and heptagons, with N–N bonds (the metal changes)", "K through openings in monolayer h-BN (the opening changes)"], "method": "Plane-wave PAW DFT in our DFT code, with a smooth cutoff about 510 eV, Gaussian smearing of 0.01 eV, a dipole correction and a search for lower electronic states at each minimum and top. Structures, and every value that names no other method, are from r²SCAN+rVV10 on Γ alone, at its own lattice constant. The values of HSE06+rVV10, rev-vdW-DF2, RPBE are single points at those structures, and not their own minima or saddles. HSE06's rVV10 has our DFT code's own fitted damping. RPBE has no dispersion. The periodic cell is neutral, with one guest, and the sheet free-standing, with no substrate, metal film or field. Energies are static, with no zero-point or thermal terms, and with collinear spin and no spin–orbit coupling.", "search": "The learned potential PET-MAD-S 1.6 proposed the structures: it dropped the atom on up to ten spots of each face (or of one, where they're alike) and put it at 16 random places in the sheet, all within 2.3 Å of the defect's middle, and relaxed 14 ways through, of which 1 had its minima relaxed in DFT. The minima and tops given here were then relaxed in r²SCAN+rVV10, with every atom free and the cell fixed, the tops by a climbing elastic band. The atom was also dropped into the widest channel in r²SCAN+rVV10 itself. The path is the lowest over all those hops, which may be joined through copies by symmetry. Hops that looked far lower than the highest weren't climbed. No path was tried on which the atom stays behind in place of one of the sheet's, so a lower route may exist.", "lab_check": "The barriers are unchecked, as we found no measured one for a metal's passage through a known opening. Against related measurements, mostly on supported sheets or bulk crystals, r²SCAN+rVV10 missed two of our marks. Taking a top under the free atom's energy plus 0.3 eV as passable, it gave 4 of 5 reported outcomes (3 of them inferred with DFT's help), but not the only one that was blocked, Au at bilayer silica. For K on graphene it gave a binding 46% (0.46 eV) stronger, and a height just over 7% lower, than those on graphite, against marks of 25% and 7%. It met our marks on 6 bond lengths in graphene's holes (1.2% off on average; 4 are EXAFS fits of N-doped carbon powders) and on adatoms' sites and magnetism (5 of 6 right, but not Co's site).", "known_errors": "The search can miss a lower path or minimum. A second one, with other random starts and twice the effort, moved 5 of 58 random cases' barriers by over 0.1 eV: one down by 0.4 eV (53%), and four up by 8 to 14%. Another learned potential led DFT to a barrier over 0.1 eV lower in 2 of 27 (by 4 to 5%), and to such a deeper minimum in 1 of 28 (by 7% of its binding). Cells about twice as large moved 10 barriers by 0.05 eV on average (1.5% of their mean, but 45% of the smallest), and their binding energies by up to 7%, though the cases that depend most on the k-mesh weren't among them. In 4 cases VASP, on the same structures, differed by up to 0.02 eV in the barrier (at most 8%) and up to 0.13 eV in the binding energy (29% of that one).", "definitions": "A minimum counts if the guest has pulled none of the sheet's atoms from its place and lies within 3.1 Å of the defect's axis, or else only where no other was found. A landing is the lowest such one that an atom dropped from that side relaxed into, which can lie within the sheet, or at which the proposed paths stopped at over 0.5 Å from the middle on that side, if the way from there has the same top. A barrier is the path's top over that landing, so it leaves out the energy to get away again afterwards. The binding energy is the free atom's and the empty sheet's, less that of the deepest minimum that counts, which needn't lie on the path. A height is over the sheet's middle plane, as that lies about the atom. The solid metal is bcc K.", "empty_sheet": {"cell": "B48N48", "unstrained_lattice_constant_A": 2.499, "faces_are_alike": false, "widest_straight_channel_radius_to_the_nuclei_A": 1.58, "buckling_A": 2.12, "cell_moment_muB": {"r²SCAN+rVV10": 0.0, "HSE06+rVV10": 0.0, "rev-vdW-DF2": 0.0, "RPBE": 0.0}, "highest_filled_and_lowest_empty_level_from_the_upper_vacuum_eV": {"r²SCAN+rVV10": [-5.38, -2.06], "HSE06+rVV10": [-5.95, -1.81]}, "about": "The cell holds two opposed boundaries, 9.7 Å apart, and its sides were relaxed before the guest came. The second has the other element's like bonds, and the levels can be its."}, "free_atom_moment_muB": {"r²SCAN+rVV10": 1.0, "HSE06+rVV10": 1.0, "rev-vdW-DF2": 1.0, "RPBE": 1.0}, "energies": {"barrier_from_above_eV": {"r²SCAN+rVV10": 7.2, "HSE06+rVV10": 7.77, "rev-vdW-DF2": 7.15, "RPBE": 6.77}, "barrier_from_below_eV": {"r²SCAN+rVV10": 7.2, "HSE06+rVV10": 7.77, "rev-vdW-DF2": 7.14, "RPBE": 6.84}, "binding_energy_eV": {"r²SCAN+rVV10": 0.41, "HSE06+rVV10": -0.03, "rev-vdW-DF2": 0.24, "RPBE": 0.13}, "top_over_the_free_atom_eV": {"r²SCAN+rVV10": 6.95, "HSE06+rVV10": 7.54, "rev-vdW-DF2": 6.89, "RPBE": 6.88}, "top_over_the_deepest_minimum_eV": {"r²SCAN+rVV10": 7.36, "HSE06+rVV10": 7.51, "rev-vdW-DF2": 7.12, "RPBE": 7.01}, "deepest_minimum_over_the_solid_metal_eV": {"r²SCAN+rVV10": 0.51}, "top_over_the_solid_metal_eV": {"r²SCAN+rVV10": 7.87}, "deepest_minimum_over_an_adatom_on_the_perfect_sheet_eV": {"r²SCAN+rVV10": -0.22, "HSE06+rVV10": 0.22, "rev-vdW-DF2": -0.02, "RPBE": -0.21}, "top_over_an_adatom_on_the_perfect_sheet_eV": {"r²SCAN+rVV10": 7.14, "HSE06+rVV10": 7.73, "rev-vdW-DF2": 7.1, "RPBE": 6.8}}, "agreement": {"barrier_from_above": "The 4 functionals span 1.00 eV (14% of r²SCAN+rVV10's value), and agree on the sign.", "binding_energy": "The 4 functionals span 0.44 eV (107% of r²SCAN+rVV10's value), and differ in sign.", "top_over_the_free_atom": "The 4 functionals span 0.66 eV (9% of r²SCAN+rVV10's value), and agree on the sign."}, "rates": {"about": "log₁₀ of the passages a second of an atom at the upper landing, by Arrhenius's law with an assumed, and not calculated, attempt frequency of 10¹³ per second. It leaves out getting away on the far side, and the atom's leaving by easier ways.", "at_100_C": {"r²SCAN+rVV10": -84.2, "HSE06+rVV10": -91.9, "rev-vdW-DF2": -83.6, "RPBE": -78.4, "spread_in_decades": 13.5}, "at_400_C": {"r²SCAN+rVV10": -40.9, "HSE06+rVV10": -45.2, "rev-vdW-DF2": -40.5, "RPBE": -37.7, "spread_in_decades": 7.5}}, "landing_from_above": {"height_A": 3.07, "nearest_neighbours_A": {"N": [3.19, 3.19], "B": [3.55, 3.55]}, "guest_hirshfeld_moment_muB": 0.72, "guest_bader_charge_e": 0.2, "largest_move_of_a_sheet_atom_A": 0.05, "cell_moment_muB": {"r²SCAN+rVV10": 1.0, "HSE06+rVV10": 1.0, "rev-vdW-DF2": 1.0, "RPBE": 1.0}, "highest_filled_and_lowest_empty_level_from_the_upper_vacuum_eV": {"r²SCAN+rVV10": [-2.54, -2.27], "HSE06+rVV10": [-2.61, -2.02]}}, "landing_from_below": {"height_A": -3.1, "nearest_neighbours_A": {"N": [3.08, 3.08]}, "guest_hirshfeld_moment_muB": 0.76, "guest_bader_charge_e": 0.17, "largest_move_of_a_sheet_atom_A": 0.06, "cell_moment_muB": {"r²SCAN+rVV10": 1.0, "HSE06+rVV10": 1.0, "rev-vdW-DF2": 1.0, "RPBE": 1.0}, "highest_filled_and_lowest_empty_level_from_the_upper_vacuum_eV": {"r²SCAN+rVV10": [-2.17, -2.07], "HSE06+rVV10": [-2.26, -1.84]}}, "deepest_minimum": {"height_A": -2.59, "nearest_neighbours_A": {"N": [2.58, 2.58]}, "guest_hirshfeld_moment_muB": 0.0, "guest_bader_charge_e": 0.89, "sheet_bonds_opened": ["N–N from 1.43 to 2.17 Å"], "largest_move_of_a_sheet_atom_A": 0.9, "cell_moment_muB": {"r²SCAN+rVV10": 1.0, "HSE06+rVV10": 1.0, "rev-vdW-DF2": 1.0, "RPBE": 1.0}, "highest_filled_and_lowest_empty_level_from_the_upper_vacuum_eV": {"r²SCAN+rVV10": [-4.36, -2.49], "HSE06+rVV10": [-5.08, -2.18]}}, "top_of_the_path": {"height_A": -0.19, "nearest_neighbours_A": {"N": [2.26, 2.27, 2.56, 2.76, 2.84], "B": [2.5, 2.58, 2.63, 2.73, 2.93]}, "guest_hirshfeld_moment_muB": 0.06, "guest_bader_charge_e": 0.79, "sheet_bonds_opened": ["N–N from 1.43 to 3.52 Å", "B–N from 1.45 to 3.98 Å"], "largest_move_of_a_sheet_atom_A": 2.53, "cell_moment_muB": {"r²SCAN+rVV10": 1.0, "HSE06+rVV10": 1.0, "rev-vdW-DF2": 1.0, "RPBE": 1.0}, "highest_filled_and_lowest_empty_level_from_the_upper_vacuum_eV": {"r²SCAN+rVV10": [-5.25, -4.44], "HSE06+rVV10": [-5.83, -4.16]}, "energy_of_bending_the_sheet_alone_eV": 9.5}, "path": {"about": "From above to below, in r²SCAN+rVV10. Energies count from the landing from above, and the images' include the smearing's entropy.", "steps": [{"minimum_eV": 0.0, "height_A": 3.07, "nearest_neighbours_A": {"N": [3.19, 3.19], "B": [3.55, 3.55]}}, {"hop": "climbed", "top_eV": 7.2, "images_height_A": [3.07, 2.22, 2.22, 2.28, 2.14, -0.19, -2.19, -2.6, -3.1], "images_eV": [0.0, 0.4, 0.4, 0.41, 3.51, 7.2, 3.76, -0.17, -0.01], "images_cell_moment_muB": [1.0, 1.0, 1.0, 1.0, 1.0, 1.0, 1.0, 1.0, 1.0], "its_dips_relaxed": [{"minimum_eV": -0.17, "height_A": -2.59, "nearest_neighbours_A": {"N": [2.58, 2.58]}}]}, {"minimum_eV": -0.01, "height_A": -3.1, "nearest_neighbours_A": {"N": [3.08, 3.08]}}], "crosses_this_far_from_the_axis_A": 1.0}, "structures": {"about": "Cartesian positions in Å, from r²SCAN+rVV10, of the guest and of 24 of the sheet's atoms about its way.", "cell": [[13.253, 0.0, 0.0], [0.0, 19.338, 0.0], [0.0, 0.0, 14.0]], "empty": ["N -3.33 2.40 -0.68", "B -2.83 1.11 -0.91", "N -1.46 0.71 -0.86", "N 0.97 1.36 -0.62", "B -0.44 1.68 -0.63", "N -0.94 3.06 -0.43", "B -2.35 3.40 -0.40", "B 1.88 2.52 -0.53", "B 3.79 -1.11 -0.91", "B -2.35 -3.40 -0.40", "N -0.94 -3.06 -0.43", "N 2.93 0.00 -1.04", "B 3.79 1.11 -0.91", "B -0.01 -4.13 -0.19", "N -1.46 -0.71 -0.86", "B -0.44 -1.68 -0.63", "N 0.97 -1.36 -0.62", "B 1.54 0.00 -0.78", "N 1.41 -3.86 -0.24", "B 1.88 -2.52 -0.53", "N 3.30 -2.40 -0.68", "N -3.33 -2.40 -0.68", "B -2.83 -1.11 -0.91", "N -3.70 0.00 -1.04"], "landing_from_above": ["K -1.72 0.00 2.29", "N -3.33 2.40 -0.68", "B -2.84 1.11 -0.90", "N -1.46 0.71 -0.81", "N 0.97 1.36 -0.63", "B -0.44 1.69 -0.62", "N -0.94 3.06 -0.44", "B -2.35 3.41 -0.41", "B 1.88 2.52 -0.53", "B 3.79 -1.11 -0.91", "B -2.35 -3.41 -0.41", "N -0.94 -3.06 -0.44", "N 2.93 0.00 -1.04", "B 3.79 1.11 -0.91", "B 0.00 -4.14 -0.19", "N -1.46 -0.71 -0.81", "B -0.44 -1.69 -0.62", "N 0.97 -1.36 -0.63", "B 1.54 0.00 -0.79", "N 1.41 -3.86 -0.24", "B 1.88 -2.53 -0.53", "N 3.30 -2.40 -0.68", "N -3.33 -2.40 -0.68", "B -2.84 -1.11 -0.90", "N -3.70 0.00 -1.03"], "landing_from_below": ["K -1.04 -0.01 -3.88", "N -3.33 2.39 -0.67", "B -2.84 1.11 -0.93", "N -1.46 0.72 -0.92", "N 0.96 1.36 -0.62", "B -0.44 1.69 -0.64", "N -0.94 3.05 -0.43", "B -2.35 3.40 -0.40", "B 1.88 2.52 -0.53", "B 3.79 -1.11 -0.90", "B -2.35 -3.40 -0.39", "N -0.94 -3.05 -0.42", "N 2.93 0.00 -1.03", "B 3.79 1.11 -0.91", "B -0.01 -4.13 -0.18", "N -1.46 -0.72 -0.92", "B -0.44 -1.69 -0.64", "N 0.96 -1.36 -0.62", "B 1.54 0.00 -0.78", "N 1.41 -3.85 -0.24", "B 1.88 -2.52 -0.52", "N 3.30 -2.40 -0.67", "N -3.33 -2.39 -0.67", "B -2.84 -1.11 -0.93", "N -3.70 0.00 -1.05"], "deepest_minimum": ["K -0.11 0.03 -3.59", "N -3.32 2.38 -0.68", "B -2.81 1.17 -1.27", "N -1.45 1.09 -1.66", "N 0.93 1.39 -0.82", "B -0.49 1.81 -0.94", "N -0.94 3.10 -0.40", "B -2.36 3.39 -0.34", "B 1.86 2.53 -0.58", "B 3.79 -1.10 -0.93", "B -2.36 -3.40 -0.40", "N -0.94 -3.11 -0.45", "N 2.92 0.00 -1.07", "B 3.79 1.11 -0.91", "B -0.01 -4.15 -0.16", "N -1.45 -1.08 -1.68", "B -0.49 -1.81 -0.97", "N 0.93 -1.39 -0.85", "B 1.50 0.00 -0.91", "N 1.40 -3.86 -0.28", "B 1.86 -2.53 -0.62", "N 3.30 -2.40 -0.73", "N -3.32 -2.38 -0.73", "B -2.81 -1.16 -1.29", "N -3.66 0.01 -1.31"], "top_of_the_path": ["K -0.62 -0.80 -1.36", "N -3.28 2.36 -0.66", "B -2.79 1.17 -1.31", "N -1.40 1.30 -1.65", "N 0.98 1.39 -0.52", "B -0.39 1.86 -0.79", "N -0.90 3.14 -0.31", "B -2.33 3.41 -0.31", "B 1.91 2.54 -0.35", "B 3.85 -1.07 -0.93", "B -2.48 -3.53 -0.66", "N -1.13 -3.51 -1.38", "N 3.00 0.06 -1.02", "B 3.86 1.15 -0.82", "B -0.02 -4.26 -0.66", "N -2.32 -1.84 -2.96", "B -1.60 -2.82 -2.46", "N 1.21 -1.28 -0.10", "B 1.67 0.00 -0.49", "N 1.36 -3.85 -0.50", "B 1.91 -2.44 -0.45", "N 3.35 -2.37 -0.75", "N -3.37 -2.41 -0.82", "B -3.14 -1.38 -1.86", "N -3.63 -0.02 -1.48"]}, "run_times": ["relaxation with r²SCAN+rVV10 in our DFT code (2 atoms): 4 s on 8 vCPUs (AMD EPYC).", "starting structures, relaxed by the learned potential PET-MAD-S 1.6 (96 atoms): 104 s on 4 vCPUs (AMD EPYC).", "relaxation with r²SCAN+rVV10 in our DFT code (96 atoms): 42 s on 16 vCPUs (AMD EPYC).", "r²SCAN+rVV10 relaxations in our DFT code, with searches for lower electronic states, 14 runs (96 to 97 atoms): 32 to 422 s each on 16 vCPUs (AMD EPYC, Intel Xeon).", "a search for resting places and paths, by the learned potential PET-MAD-S 1.6 (97 atoms): 1,386 s on 8 vCPUs (AMD EPYC).", "r²SCAN+rVV10 climbing elastic band in our DFT code, with a search for lower electronic states at its top (97 atoms): 1,351 s on 16 vCPUs (Intel Xeon).", "single points in our DFT code, with searches for lower electronic states, by r²SCAN+rVV10, rev-vdW-DF2, RPBE, 6 runs (1 to 97 atoms): 68 to 742 s each on 16 vCPUs (AMD EPYC, Intel Xeon).", "HSE06+rVV10 single point in our DFT code, started from r²SCAN+rVV10's, with searches for lower electronic states, 4 runs (97 atoms): 21 to 27 s each on one H100.", "single points in our DFT code, with searches for lower electronic states, by r²SCAN+rVV10 (96 atoms): 78 s on 16 vCPUs (AMD EPYC).", "HSE06+rVV10 single point in our DFT code, started from r²SCAN+rVV10's, with searches for lower electronic states, 2 runs (1 to 96 atoms): 12 to 18 s each on one H200.", "r²SCAN+rVV10 relaxation of the solid metal in our DFT code (1 atoms): 16 s on 8 vCPUs (AMD EPYC)."]}